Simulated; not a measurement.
{"formula": "C16H12O2S2", "space_group": "P2_1/c", "property": "effective masses", "method": {"name": "r²SCAN+rVV10 without spin–orbit coupling or phonons, as the bare bands' conductivity masses, averaged over each edge's carriers at 300 K", "program": "The DFT code and BoltzTraP2 26.3.1"}, "notes": ["A carrier's mass is the harmonic mean over directions.", "The distance to the next band is the least at one k-point, among the states within 0.1 eV of the edge.", "Values are capped at 50 mₑ. A heavier mass is only rough, and the interpolation's noise can make it far too light.", "The remaining notes are on the crystal's structure and ground state.", "In a crystal of molecules, the gap in r²SCAN+rVV10 was typically 35 to 45% narrower than by G₀W₀ in our tests."], "structure": {"cell": {"a": 8.141, "b": 10.482, "c": 7.612, "beta": 97.16}, "sites": [["C", "4e", 0.0086, 0.0655, 0.4962], ["C", "4e", 0.1264, 0.6355, 0.9497], ["C", "4e", 0.1507, 0.7323, 0.4392], ["C", "4e", 0.224, 0.0286, 0.9217], ["C", "4e", 0.2485, 0.5504, 0.9027], ["C", "4e", 0.2961, 0.6885, 0.3829], ["C", "4e", 0.3937, 0.5956, 0.8454], ["C", "4e", 0.4163, 0.7258, 0.8362], ["H", "4e", 0.0576, 0.6675, 0.4766], ["H", "4e", 0.1044, 0.0238, 0.8384], ["H", "4e", 0.2065, 0.0156, 0.0607], ["H", "4e", 0.2813, 0.1208, 0.9046], ["H", "4e", 0.4867, 0.5307, 0.8074], ["H", "4e", 0.4723, 0.2353, 0.2078], ["O", "4e", 0.3357, 0.5636, 0.3686], ["S", "4e", 0.194, 0.1097, 0.4251]], "relaxed_in": "r²SCAN+rVV10", "starting_structure": "a measured one from the Crystallography Open Database"}, "values": {"electron_mass_mₑ": 3.4, "electron_masses_by_direction_mₑ": {"along a": 1.2, "along b": 37, "normal to the ab plane": "over 50"}, "electron_density_of_states_mass_mₑ": 9.1, "effective_density_of_conduction_states_at_300_K_per_cm3": 6.9e+20, "conduction_bottom_at": "Γ", "distance_to_the_next_conduction_band_eV": 0.0, "hole_mass_mₑ": 6.2, "hole_masses_by_direction_mₑ": {"at 4° from a": 5.1, "along b": 6.0, "at 4° from the normal to the ab plane": 8.4}, "hole_density_of_states_mass_mₑ": 6.9, "effective_density_of_valence_states_at_300_K_per_cm3": 4.6e+20, "valence_top_at": "Γ", "distance_to_the_next_valence_band_eV": 0.0}, "ground_state": {"method": "r²SCAN+rVV10", "program": "dft", "energy_above_hull_meV_per_atom": 199, "magnetic_order": "none"}, "notes_on_the_results": {"notes": ["Electrons, whose edge lies at Γ: 1.19 mₑ along a, 36.8 along b and 96 normal to the ab plane, with a harmonic mean of 3.42. Their density-of-states mass, with all bands and valleys, is 9.10 mₑ. At the edge's own wavevector, the next band lies 0.02 eV higher. Among the states within 0.1 eV of the edge, that vertical distance falls to zero.", "The remaining notes are on the crystal's structure and ground state.", "Its volume ends 5% smaller than in the measured structure from which it began. The calculation leaves out thermal and zero-point expansion."], "on_the_method": {"known_error": "We have no test on crystals of molecules or on bands as narrow as its electrons' and holes', whose masses depend strongly on the functional, and whose real carriers often hop as small polarons."}}, "run_times": {"this_property": ["r²SCAN+rVV10 single point with band energies, 6 runs (64 atoms, 16 k-points): from 13 s (bands at 32 k-points) to 2.5 min (bands at 320 k-points) on 16 vCPUs, summing to 6.0 min.", "BoltzTraP2, band interpolation and Boltzmann transport (64 atoms, 7 bands, 481 irreducible k-points): 11 s on 4 vCPUs (AMD EPYC).", "Together these used 96 vCPU-minutes."]}}